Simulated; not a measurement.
{"formula": "LiPaCl6", "space_group": "C2/m", "property": "orbital make-up of the electronic states", "method": {"name": "r²SCAN+rVV10, with Löwdin's projections of the states", "program": "our DFT code", "known_error": "In our tests on 61 crystals, our DFT code and VASP agreed within 0.05 eV on a centre and 1 point on a share nine times in ten, but another choice of orbitals often changes a share by 10 to 60% of itself, and typically moves a centre by 0.1 eV, or by 0.3 for an early metal's d and 0.7 for a metal's p."}, "notes": ["Our DFT code projects the states on free atoms' orbitals, made orthogonal by Löwdin's method, and our own script averages over energy, so counts and shares are approximate.", "A shell's centre is the mean energy of the middle 80% of its filled states, over all its element's atoms, and its marks are the means around their 10% and 90% points. Its count includes its share of the bonds, so a formally empty shell has one too.", "Energies are from the valence-band top, and states are counted down to −12 eV, or −17 for Pa 6d and Cl 3p. A shell may have gaps between its marks, so its centre is a mean and needn't be a level. Weight in a distant band can pull a mark far out, and the centre too.", "In reality the 5f states of Pa are much changed by spin–orbit coupling and by correlation, which are left out, so their figures are only a rough guide.", "The shares of the highest filled and the lowest empty state are means over any states that are degenerate with them. Those within 0.3 eV can differ, since a flatter band nearby can outweigh that state.", "The rest of the states lies in shells that aren't named, such as most elements' outer s, or in no orbital, as between the atoms. Most metals' empty p shells aren't projected on, so their neighbours' counts and shares take in part of that weight.", "The d shell of Pa is wide enough to take in part of the neighbours' states, so its weight in the filled states can be too high.", "The remaining notes are on the crystal's structure and ground state.", "Few compounds of Pa have been made, so a missing competing phase is likelier than usual.", "Where empty 5f levels set the gap, that in r²SCAN+rVV10 can be far narrower than a hybrid functional's, and we haven't tested it against measurement.", "With spin–orbit coupling a gap in r²SCAN+rVV10 is usually too narrow, so it needn't be nearer the real one than the gap without."], "structure": {"cell": {"a": 6.364, "b": 10.959, "c": 6.354, "beta": 108.5}, "sites": [["Li", "2a", 0, 0, 0], ["Pa", "2d", 0, 0.5, 0.5], ["Cl", "4i", 0.2523, 0, 0.7445], ["Cl", "8j", 0.25, 0.3405, 0.753]], "relaxed_in": "r²SCAN+rVV10", "starting_structure": "a calculated one from the Alexandria database"}, "values": {"filled_shells": {"Pa 6d": {"electrons_per_atom": 2.5, "centre_eV": null, "lower_mark_eV": null, "upper_mark_eV": -1.4}, "Pa 5f": {"electrons_per_atom": 1.6, "centre_eV": -1.05, "lower_mark_eV": -1.8, "upper_mark_eV": -0.6}, "Cl 3p": {"electrons_per_atom": 5.3, "centre_eV": -1.31, "lower_mark_eV": -2.6, "upper_mark_eV": -0.3}}, "shares_within_0.3_eV_of_the_valence_band_top_percent": {"Cl 3p": 99, "Pa 5f": 1, "the rest": 1}, "shares_within_0.3_eV_of_the_conduction_band_bottom_percent": {"Pa 5f": 95, "Cl 3p": 4, "the rest": 1}, "shares_of_the_highest_filled_state_percent": {"Cl 3p": 100}, "shares_of_the_lowest_empty_state_percent": {"Pa 5f": 100}}, "ground_state": {"method": "r²SCAN+rVV10", "program": "our DFT code", "energy_above_hull_meV_per_atom": 0, "magnetic_order": "none"}, "notes_on_the_results": {"notes": ["Part of Pa 6d lies far down, among the s bands, which pull its lower mark down to −13.7 eV, and can pull its centre too, which comes out at −4.52 eV, so neither is given as a value."]}, "run_times": {"this_property": ["Our DFT code, r²SCAN+rVV10 single point with density of states (8 atoms, 100 k-points, 1,089-point k-mesh for the density of states): 15 s on 16 vCPUs (AMD EPYC)."]}}